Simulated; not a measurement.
{"formula": "Ra3NpO6", "space_group": "C2/m", "property": "altermagnetism and spin splitting", "method": {"name": "r²SCAN+U (U = 1 eV on Np)", "program": "dft", "known_error": "Its classing of a given order agreed with a second analysis for all 137 antiferromagnets in our tests, so it is as sure as the calculated order and structure."}, "notes": ["The values leave out spin–orbit coupling.", "The remaining notes are on the crystal's structure and ground state.", "Nearly all the compounds of Ra from which the hull is built are copies of like elements' compounds, so a missing competing phase is likelier than usual.", "The moments on neptunium are the spins alone, without the orbital moment, which opposes the spin and is usually as large or larger. The real moments on neptunium, and their order, may be quite different, or they may vanish.", "With spin–orbit coupling a gap in r²SCAN+U is usually too narrow, so it needn't be nearer the real one than the gap without.", "r²SCAN+U can choose the wrong magnetic order, or give one to a crystal that really has none."], "structure": {"cell": {"a": 11.099, "b": 6.422, "c": 6.614, "beta": 123.91}, "sites": [["Ra", "2a", 0, 0, 0], ["Ra", "4i", 0.245, 0, 0.7282], ["Np", "2d", 0, 0.5, 0.5], ["O", "4i", 0.2913, 0, 0.1875], ["O", "8j", 0.0634, 0.2735, 0.3517]], "relaxed_in": "r²SCAN+U (U = 1 eV on Np)", "starting_structure": "a guess, made by putting other elements into another crystal's structure, with its cell estimated from like compounds, by learned potentials and a fit to DFT's volumes"}, "values": {"is_altermagnet": false, "largest_spin_moment_within_a_sphere_μB": 1.07}, "ground_state": {"method": "r²SCAN+U", "program": "dft", "energy_above_hull_meV_per_atom": 0, "magnetic_order": "antiferromagnetic"}, "notes_on_the_results": {"notes": ["In the calculated order, spins are parallel out to 6.42 Å, and opposed in all of the Np–Np pairs at 6.62 Å and in all at 9.22 Å. The real crystal's pattern can be another.", "It isn't an altermagnet, since a translation takes one spin's atoms to the other's, which makes the two spins' bands the same at every k-point. None of the orders that were searched is one."]}}